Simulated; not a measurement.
{"formula": "BaCaSiS4", "space_group": "P2_1/m", "property": "electronic permittivity and Born charges", "method": {"name": "HSE06 perturbation theory, with the ions held, on the structure from r²SCAN+rVV10", "program": "dft", "known_error": "In our tests of HSE06 on 19 crystals without moments, the electronic permittivity was typically 2% from the measured one, and at worst 35% too low."}, "notes": ["The indices and the reflectance, at normal incidence, hold well below the gap and above the vibrations, and the polarisability is by Clausius and Mossotti's relation. A single permittivity is a mean over directions, and the single index and the reflectance follow from the mean electronic permittivity. The principal indices are listed lowest first, and the birefringence is their spread.", "Tensors have x along a and y in the plane of a and b, and a Born tensor is that of the atom at its site's listed position, with a row for each direction of the field. An element's sites are numbered in the structure's order.", "The remaining notes are on the crystal's structure and ground state.", "The gap in r²SCAN+rVV10 is typically 20 to 30% too narrow, by our tests."], "caution": "Some of these results are doubtful; see the notes after them.", "structure": {"cell": {"a": 6.485, "b": 6.642, "c": 8.358, "beta": 108.11}, "sites": [["Ba", "2e", 0.2291, 0.25, 0.43], ["Ca", "2e", 0.2722, 0.25, 0.9484], ["Si", "2e", 0.7169, 0.25, 0.8149], ["S", "2e", 0.9057, 0.25, 0.6468], ["S", "2e", 0.909, 0.25, 0.0683], ["S", "4f", 0.4973, 0.5001, 0.2345]], "relaxed_in": "r²SCAN+rVV10", "starting_structure": "a calculated one from the Alexandria database"}, "values": {"electronic_permittivity": 4.44, "refractive_index": 2.11, "principal_refractive_indices": [2.097, 2.108, 2.117], "birefringence": 0.02, "reflectance_below_the_gap": 0.127, "electronic_polarisability_Å3_per_formula_unit": 21.8, "electronic_permittivity_tensor": [[4.41, 0, -0.03], [0, 4.44, 0], [-0.03, 0, 4.47]], "born_charges_e": [{"site": "Ba", "mean": 2.85, "tensor": [[2.48, 0, 0.12], [0, 2.6, 0], [-0.1, 0, 3.48]]}, {"site": "Ca", "mean": 2.39, "tensor": [[2.71, 0, -0.29], [0, 2.38, 0], [-0.02, 0, 2.06]]}, {"site": "Si", "mean": 2.56, "tensor": [[2.64, 0, 0.03], [0, 2.41, 0], [0.03, 0, 2.63]]}, {"site": "S1", "mean": -2.05, "tensor": [[-2.49, 0, 0.59], [0, -1.63, 0], [0.71, 0, -2.04]]}, {"site": "S2", "mean": -1.97, "tensor": [[-1.76, 0, -0.46], [0, -1.49, 0], [-0.56, 0, -2.66]]}, {"site": "S3", "mean": -1.89, "tensor": [[-1.79, 0.08, 0.01], [0.08, -2.13, 0.02], [-0.03, 0.01, -1.73]]}]}, "ground_state": {"method": "r²SCAN+rVV10", "program": "dft", "energy_above_hull_meV_per_atom": 0, "magnetic_order": "none"}, "notes_on_the_results": {"notes": ["Those differ slightly, which adds to the error of any difference between the runs, and can by itself fail a check.", "The field's k-mesh was a little too coarse. So HSE06's response is corrected by two thirds of the change that r²SCAN shows from that mesh to a converged one, since HSE06's electronic permittivity changed by about that share in our tests. Uncorrected, the mean electronic permittivity is 4.37.", "The structure's stability wasn't tested in HSE06. In r²SCAN+rVV10 a vibration at Γ is imaginary, at 58i cm⁻¹."]}, "run_times": {"this_property": ["HSE06 single point (14 atoms, 12 k-points): 10 s on 16 vCPUs (AMD EPYC).", "HSE06 DFPT permittivity and Born charges with their ground state (14 atoms, 12 k-points): 7.5 min on 16 vCPUs (AMD EPYC).", "r²SCAN DFPT permittivity and Born charges with their ground state (14 atoms, 12 k-points): 26 s on 16 vCPUs (AMD EPYC).", "r²SCAN DFPT permittivity and Born charges with their ground state (14 atoms, 30 k-points, further k-points of its own for the field's response): 29 s on 16 vCPUs (AMD EPYC).", "Together these used 2.3 vCPU-hours."]}}